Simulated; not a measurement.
{"formula": "Os2NBr8", "space_group": "C2/m", "property": "altermagnetism and spin splitting", "method": {"name": "r²SCAN+rVV10", "program": "dft", "known_error": "Its classing of a given order agreed with a second analysis for all 137 antiferromagnets in our tests, so it is as sure as the calculated order and structure."}, "notes": ["These values belong to the calculated collinear order, which may well not be the real one, and another order would have others.", "The values leave out spin–orbit coupling.", "The remaining notes are on the crystal's structure and ground state.", "r²SCAN+rVV10 can choose the wrong magnetic order, or give one to a crystal that really has none."], "caution": "The crystal's structure or ground state is in some doubt; see the notes after the results.", "values": {"is_altermagnet": false, "largest_spin_moment_within_a_sphere_μB": 0.28}, "structure": {"cell": {"a": 9.581, "b": 11.406, "c": 6.894, "beta": 120.86}, "sites": [["Os", "4i", 0.0791, 0, 0.8214], ["N", "2a", 0, 0, 0], ["Br", "4i", 0.2, 0, 0.5515], ["Br", "4i", 0.3603, 0, 0.1297], ["Br", "8j", 0.0591, 0.2129, 0.7845]], "relaxed_in": "r²SCAN+rVV10", "starting_structure": "a calculated one from the Alexandria database"}, "ground_state": {"method": "r²SCAN+rVV10", "program": "dft", "energy_above_hull_meV_per_atom": 23, "magnetic_order": "antiferromagnetic"}, "notes_on_the_results": {"notes": ["In the calculated order, spins are parallel out to 3.49 Å, and opposed in all of the Os–Os pairs at 3.88 Å. The real crystal's pattern can be another.", "It isn't an altermagnet, since a translation takes one spin's atoms to the other's, which makes the two spins' bands the same at every k-point. None of the orders that were searched is one.", "The remaining notes are on the crystal's structure and ground state.", "Another structure of this formula, one built by analogy with a form of W₂NCl₈, in space group P-1, lies 22 meV per atom below the crystal.", "In r²SCAN+rVV10, a gap as narrow as this crystal's is often half the real one, or less."]}}